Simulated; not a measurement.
{"formula": "Y3Co8Zn", "space_group": "R3m", "property": "magnetocrystalline anisotropy and orbital moments", "method": {"name": "r²SCAN with spin–orbit coupling, in the projected form, by second variation, summed by tetrahedra, without the spins' canting", "program": "dft", "known_error": "On 20 ferromagnetic metals in our tests, given their measured structures and orders, it had the measured easy direction for 16 and the anisotropy constant within a factor of two for 10, but another order can reverse its sign. r²SCAN has no unique form for spins that can tilt. On 60 random magnets with small cells, in the DFT code but with smearing, older PAW data and coarser k-meshes, the spin–orbit part in its multicollinear form, which we trust less, differed from the projected form's by a median of 21%, and had the other sign for 6."}, "notes": ["The anisotropy field is 2K/M, the magnetic hardness is √(K/μ₀M²), and the bound on the energy product is for a coercivity as large as that field.", "The anisotropy is for 0 K, and includes the dipolar energy. We haven't tested the orbital moments against measurements.", "An element's sites are numbered as they come in the structure.", "The remaining notes are on the crystal's structure and ground state.", "r²SCAN puts the magnetic metals Cr, Fe and Co too low in energy beside many of their compounds, so one that has been made can seem unstable, most of all where that element is among its competing phases.", "r²SCAN can give a metal moments that are too large, or that the real one lacks, and can choose the wrong order."], "structure": {"cell": {"a": 5.003, "c": 24.456}, "sites": [["Y", "3a", 0, 0, 0], ["Y", "3a", 0, 0, 0.1295], ["Y", "3a", 0, 0, 0.512], ["Co", "3a", 0, 0, 0.3137], ["Co", "3a", 0, 0, 0.8166], ["Co", "9b", 0.162, 0.838, 0.902], ["Co", "9b", 0.1671, 0.8329, 0.3975], ["Zn", "3a", 0, 0, 0.6333]], "relaxed_in": "r²SCAN", "starting_structure": "a calculated one from the Alexandria database"}, "values": {"anisotropy_constant_MJ_per_m3": 0.78, "anisotropy_energy_meV_per_magnetic_atom": 0.11, "easy_axis": "c", "direction_is_clear_of_the_k_point_error": true, "anisotropy_field_T": 2.9, "magnetic_hardness_parameter": 1.47, "bound_on_the_energy_product_kJ_per_m3": 90, "spin_magnetisation_T": 0.67, "orbital_moments_μB": {"spins along c": {"Y1": -0.015, "Y2": -0.013, "Y3": -0.014, "Co1": 0.1, "Co2": 0.093, "Co3": 0.089, "Co4": 0.088}, "spins along a": {"Y1": -0.014, "Y2": -0.013, "Y3": -0.016, "Co1": 0.082, "Co2": 0.084, "Co3": 0.082, "Co4": 0.087}}}, "ground_state": {"method": "r²SCAN", "program": "dft", "energy_above_hull_meV_per_atom": 85, "magnetic_order": "ferromagnetic"}, "notes_on_the_results": {"notes": ["Spin–orbit coupling is added to the collinear state by second variation. In r²SCAN the spin moments within atomic spheres are Y1 −0.25, Y2 −0.32, Y3 −0.26, Co1 1.77, Co2 1.56, Co3 1.58, Co4 1.70, Zn −0.06 μB. The magnetic atoms are taken to be those of Co1, Co2, Co3 and Co4.", "The easy axis is c. Spins at right angles to it, along a, cost 0.108 meV per magnetic atom more, so K = 0.78 MJ/m³, to within about 0.06 from the k-points and how they are summed.", "In meV per magnetic atom, the energy along a less that along c is made of +0.102 from spin–orbit coupling in second variation with smearing, +0.005 from removing the smearing and +0.000 from the dipolar fields between the atoms (without a sample's shape). Half the change in each element's spin–orbit energy is Y +0.007, Co +0.091, Zn +0.002. That splits what two elements cause together equally between them, and would add up to the first part if second order were exact.", "Orbital moments are means over a site's atoms, projected on orthogonalised (Löwdin) atomic orbitals, in second variation, and positive where parallel to the atom's spin.", "The dipolar part is summed over the spin density of the run without spin–orbit coupling. It leaves out each atom's field on itself, taking an atom to be all the points that lie nearest to it.", "In its projected form, r²SCAN sees the spin density only along the direction that is being tested, so a tilt of the spins away from that direction has no exchange field. Symmetry lets the spins cant when they lie along some of these directions. The projected form leaves out the energy of that canting, which can exceed the whole anisotropy, and reverse its sign.", "The finest k-mesh has 2,048 points. The directions' energies are summed on it by tetrahedra, which have no smearing but converge more slowly with the k-mesh. The density, the spin and orbital moments and the elements' shares have a Gaussian smearing of 0.1 eV. The PAW data and the cutoff, of 561 eV, are the defaults of the DFT code."]}, "run_times": {"this_property": ["r²SCAN single point (12 atoms, 256 k-points, spin-polarised): 58 s on 4 vCPUs (Intel Xeon).", "NumPy and SciPy, dipolar sum over the spin density: 6 s on 4 vCPUs (Intel Xeon).", "r²SCAN single point with force-theorem magnetic anisotropy, continued from the converged state (12 atoms, 256 k-points, 2,048-point k-mesh for the non-self-consistent bands, spin-polarised): 7.5 min on 4 vCPUs (Intel Xeon).", "Together these used 34 vCPU-minutes."]}}